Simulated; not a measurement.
{"formula": "In(SeO3)Cl", "space_group": "Pbca", "property": "electric field gradients and quadrupole couplings", "method": {"name": "r²SCAN+rVV10", "program": "dft", "known_error": "In our tests on 74 crystals, 83 quadrupole couplings of various elements lay typically 10% from the measured ones, and within 25% four times in five, though small ones can be far off."}, "notes": ["The gradients are for atoms at rest. Vzz is the tensor's principal value of largest size. A coupling is the size of eQVzz/h, for the isotope's tabulated quadrupole moment Q (Stone, IAEA, INDC(NDS)-0833, 2021). A site's number counts its element's sites in the structure's order.", "Spin–orbit coupling is left out, which can move the gradients at and beside In. In our tests it moved some heavy elements' by next to nothing, and Bi's in Bi₂Se₃ by over half.", "The remaining notes are on the crystal's structure and ground state.", "The gap in r²SCAN+rVV10 is typically 20 to 30% too narrow, by our tests."], "caution": "Some of these results are doubtful; see the notes after them.", "values": {"sites": {"In": {"Vzz_1e21_V_per_m2": -6.5, "asymmetry": 0.98, "isotope": "115In", "quadrupole_coupling_size_MHz": 121, "highest_NQR_line_MHz": 18.5}, "Se": {"Vzz_1e21_V_per_m2": -37.6, "asymmetry": 0.13}, "Cl": {"Vzz_1e21_V_per_m2": -11.6, "asymmetry": 0.1, "Vzz_axis": "at 89° to its shortest bond (to In)", "isotope": "35Cl", "quadrupole_coupling_size_MHz": 22.8, "highest_NQR_line_MHz": 11.4}, "O1": {"Vzz_1e21_V_per_m2": 14.4, "asymmetry": 0.3, "isotope": "17O", "quadrupole_coupling_size_MHz": 8.92, "highest_NQR_line_MHz": 2.63}, "O2": {"Vzz_1e21_V_per_m2": 14.5, "asymmetry": 0.37, "isotope": "17O", "quadrupole_coupling_size_MHz": 8.97, "highest_NQR_line_MHz": 2.62}, "O3": {"Vzz_1e21_V_per_m2": 12.4, "asymmetry": 0.97, "isotope": "17O", "quadrupole_coupling_size_MHz": 7.67, "highest_NQR_line_MHz": 2.04}}}, "structure": {"cell": {"a": 7.052, "b": 16.077, "c": 7.061}, "sites": [["In", "8c", 0.0839, 0.1537, 0.2492], ["Se", "8c", 0.1692, 0.6585, 0.6848], ["Cl", "8c", 0.1675, 0.5426, 0.1914], ["O", "8c", -0.0246, 0.6513, 0.5457], ["O", "8c", 0.1365, 0.1562, 0.5451], ["O", "8c", 0.1657, 0.732, 0.219]], "relaxed_in": "r²SCAN+rVV10", "starting_structure": "a calculated one from the Materials Project"}, "ground_state": {"method": "r²SCAN+rVV10", "program": "dft", "energy_above_hull_meV_per_atom": 0, "magnetic_order": "none"}, "notes_on_the_results": {"notes": ["Among the atoms of Cl, Vzz lies along 2 different directions.", "By Löwdin's projections, Cl's p orbital along the axis of Vzz holds 1.94 electrons, and the two across it 1.74 each on average. These counts move charge from anions to cations, so they compare only between sites with like neighbours, and to about 0.03 electron. In our tests an imbalance of under 0.2 electron followed the gradient poorly.", "Where the asymmetry is near 1, Vzz's sign and axis say little."]}, "run_times": {"this_property": ["r²SCAN+rVV10 single point with electric field gradients (48 atoms, 60 k-points): 38 s on 16 vCPUs (AMD EPYC).", "r²SCAN+rVV10 single point (48 atoms, 60 k-points): 46 s on 16 vCPUs (AMD EPYC).", "Together these used 22 vCPU-minutes."]}}